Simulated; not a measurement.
{"subject": "Diffusion of N as an interstitial along the coincidence interface of Pnma NiSi(010) with Ta-terminated WC-type TaN(0001)", "series": ["Interstitials diffusing along the coincidence interface of Pnma NiSi(010) with Ta-terminated WC-type TaN(0001), in which the moving element changes", "Diffusion of N as an interstitial along interfaces of NiSi (MnP type), in which the liner or cap changes"], "method": "Plane-wave PAW r²SCAN, at a cutoff of 510 eV, with no spin–orbit coupling, zero-point energy, tunnelling or entropy. The periodic cell has 277 sites and one defect, 7.6 Å from its images. Its size is fixed, as are the atoms at its second interface, 12.4 Å away through the NiSi and 10.9 Å on the other side. The perfect crystal's cell has 96 sites, and meshes that are about as dense. A learned potential proposed the defect's forms and the hops between them, some of several atoms at once, from 4.5 Å into the NiSi, where heights are negative, to 1.0 Å beyond the interface. The guest wasn't tried on the sites of the TaN or inside that, where it may lie lower. An optimiser of ours then relaxed on r²SCAN's forces the forms that might be lowest, and the forms and saddles of the lowest routes, aiming at 0.03 eV/Å, on 3 k-points and with a Gaussian smearing of 0.25 eV. Those runs had no spin. For some lesser hop it found only a path that stays under the route's top, and no saddle. Hops in which atoms pass from site to site in a ring round the cell, or that take an antisite about half its width from the rest of the defect, were left out. Each relaxed hop was traced from end to end, in steps that move no atom by more than about 1 Å, so a short one may have no points but its ends and its top. No frequencies were calculated. Each energy is a single point on 19 k-points, with a search for lower electronic states, extrapolated from a smearing of 0.15 eV. There the program solves a few k-points and interpolates to the rest, and the search's trials take a coarser mesh. The other methods are such single points on r²SCAN's deciding structures, on 19 k-points, scaled to their own volume of NiSi: PBEsol (480 eV, lengths × 0.9978) and RPBE (480 eV, lengths × 1.0162). Lengths, charges and moments are r²SCAN's. A route is a chain of hops that carries N on without end, at least partly along the named direction, and its migration barrier is its highest point over that defect's lowest form. Each migration barrier counts from the lowest state in its own cell, so where the interface binds the mover it can have a higher one than the crystal and still carry more.", "known_errors": "In random cases without a gap, a second search, twice as hard and on another potential, changed the easiest direction's value by 0.03 eV on average (2% of the mean value), and by over 0.1 eV in 4 of 32, and the other direction's by 0.02 eV on average (1% of the mean value), and by over 0.1 eV in 3 of 32. In tests, mostly of metals' grain boundaries, a new search in a cell of about twice the area changed the easiest direction's value by 0.15 eV on average (8% of the mean value), and by over 0.1 eV in 7 of 12, and the other direction's by 0.13 eV on average (6% of the mean value), and by over 0.1 eV in 3 of 11. One ordered boundary or interface at 0 K isn't a real one, which is more disordered and has many routes.", "lab_check": "This sort missed its lab check, of activation energies along wires' interfaces. Differences between liners or caps were off by 0.39 eV, or 128% of their measured size. Real liners and caps are often amorphous, and ours are crystals.", "clean_interface": {"method": "r²SCAN", "surface_cells_of_wire_and_partner": [5, 19], "angle_between_their_shortest_lattice_vectors_deg": 7.4, "wire_strain_percent": 0, "partner_principal_strains_percent": [3.5, -3.0], "wire_thickness_A": 12.4, "partner_thickness_A": 10.9, "wire_atoms_in_a_full_layer": 20, "wire_atoms_added_at_the_interface": 4, "wires_outer_layers": [{"atoms": 24, "spacing_from_the_partners_first_layer_A": 2.2}], "pairs_across_the_interface": {"Ni-N": {"shortest_A": 3.49}, "Ni-Ta": {"shortest_A": 2.49, "within_3.53_A": {"pairs_per_nm2": 27.4, "mean_A": 2.88}}, "Si-N": {"shortest_A": 3.63}, "Si-Ta": {"shortest_A": 2.53, "within_3.37_A": {"pairs_per_nm2": 25.3, "mean_A": 2.79}}}, "work_of_separation_J_m2": 4.55, "parted_face": "The faces keep the interface's own arrangement or number of atoms, so they aren't both perfect.", "work_of_adhesion_against_a_perfect_face_J_m2": 4.51, "work_of_parting_one_layer_within_the_wire_J_m2": 3.08, "found_by": "learned potentials' searches over translations and the number of the wire's formula units, with the lowest forms relaxed in r²SCAN. The orientation and termination were chosen, and the interface was kept sharp.", "antisites": "The clean interface already has Si near a site of the crystal's Ni (1.1 Å from the plane). Sites here are named by their atoms in the clean cell. So a guest or vacancy in such an atom's place is really on the other sublattice, and its binding includes that antisite's removal, while the other element in its place restores the crystal's order."}, "in_the_perfect_crystal": [{"defect": "N as an interstitial", "searched": {"PET-MAD": {"starts": 37, "forms": 4, "paths": 64}, "r²SCAN": {"forms": 4, "paths": 3, "further_tops_looked_at": 2}}, "forms": [{"form": "A", "N": {"neighbours_A": {"Si": [1.71, 1.82], "Ni": [1.93, 1.99, 1.99]}, "next_atom_beyond_those_A": 2.83, "Voronoi_volume_A3": 8.4, "Bader_charge_e": -2.02}, "over_the_lowest_form_eV": {"r²SCAN": 0.0}}, {"form": "B", "N": {"neighbours_A": {"Si": [1.8, 1.82, 1.82], "Ni": [1.92]}, "next_atom_beyond_those_A": 2.88, "Voronoi_volume_A3": 9.9, "Bader_charge_e": -2.26}, "atoms_between_sites": ["N", "Ni"], "host_atoms_well_off_their_sites": 1, "over_the_lowest_form_eV": {"r²SCAN": 0.19}}, {"form": "C", "N": {"neighbours_A": {"Si": [1.75, 1.78, 1.78], "Ni": [1.89]}, "next_atom_beyond_those_A": 2.66, "Voronoi_volume_A3": 8.9, "Bader_charge_e": -2.27}, "over_the_lowest_form_eV": {"r²SCAN": 0.26}}, {"form": "D", "N": {"neighbours_A": {"Si": [1.77, 1.85, 1.86], "Ni": [1.85, 2.11]}, "next_atom_beyond_those_A": 2.9, "Voronoi_volume_A3": 8.3, "Bader_charge_e": -2.2}, "over_the_lowest_form_eV": {"r²SCAN": 0.73}}], "main_hops": [{"hop": 1, "between_forms": ["C", "B"], "atoms_that_move_A": [["Ni", 1.32], ["N", 1.24]], "N_at_the_top": {"neighbours_A": {"Si": [1.8, 1.8], "Ni": [1.99, 1.99]}, "next_atom_beyond_those_A": 2.36, "Voronoi_volume_A3": 9.2, "Bader_charge_e": -1.99}, "top_over_its_two_ends_eV": {"r²SCAN": [0.53, 0.6]}, "top_over_the_lowest_form_eV": {"r²SCAN": 0.79}}, {"hop": 2, "between_forms": ["C", "D"], "atoms_that_move_A": [["N", 1.15]], "N_at_the_top": {"neighbours_A": {"Si": [1.7, 1.77], "Ni": [1.81]}, "next_atom_beyond_those_A": 2.24, "Voronoi_volume_A3": 9.2, "Bader_charge_e": -1.99}, "top_over_its_two_ends_eV": {"r²SCAN": [0.62, 0.14]}, "top_over_the_lowest_form_eV": {"r²SCAN": 0.87}}, {"hop": 3, "between_forms": ["B", "D"], "atoms_that_move_A": [["Ni", 1.87], ["N", 1.27]], "N_at_the_top": {"neighbours_A": {"Si": [1.74, 1.76], "Ni": [1.85, 1.93]}, "next_atom_beyond_those_A": 2.28, "Voronoi_volume_A3": 8.4, "Bader_charge_e": -2.06}, "top_over_its_two_ends_eV": {"r²SCAN": [0.7, 0.16]}, "top_over_the_lowest_form_eV": {"r²SCAN": 0.89}}], "lowest_route_in_any_direction": {"hops_in_a_repeat": 6, "repeat_A": 5.11, "highest_hop": 3, "migration_barrier_eV": {"r²SCAN": 0.89, "PBEsol": 0.74, "RPBE": 0.73}}}], "at_the_interface": [{"defect": "N as an interstitial", "searched": {"PET-MAD": {"starts": 224, "forms": 87, "paths": 870}, "r²SCAN": {"forms": 30, "paths": 22, "further_tops_looked_at": 15}}, "forms": [{"form": "A", "N": {"height_A": -0.04, "neighbours_A": {"Si": [1.7], "Ta": [2.0, 2.07, 2.08]}, "next_atom_beyond_those_A": 2.61, "Voronoi_volume_A3": 10.6, "Bader_charge_e": -1.92}, "over_the_lowest_form_eV": {"r²SCAN": 0.0}}, {"form": "B", "N": {"height_A": -0.07, "neighbours_A": {"Si": [1.81], "Ni": [1.93], "Ta": [2.07, 2.09, 2.1]}, "next_atom_beyond_those_A": 2.68, "Voronoi_volume_A3": 9.3, "Bader_charge_e": -1.86}, "over_the_lowest_form_eV": {"r²SCAN": 0.25}}, {"form": "C", "N": {"height_A": -0.06, "neighbours_A": {"Si": [1.74], "Ni": [2.01], "Ta": [2.04, 2.06, 2.13]}, "next_atom_beyond_those_A": 2.64, "Voronoi_volume_A3": 9.7, "Bader_charge_e": -1.88}, "over_the_lowest_form_eV": {"r²SCAN": 0.25}}, {"form": "D", "N": {"height_A": -0.06, "neighbours_A": {"Si": [1.8], "Ni": [1.87], "Ta": [2.07, 2.07, 2.13]}, "next_atom_beyond_those_A": 2.5, "Voronoi_volume_A3": 8.8, "Bader_charge_e": -1.85}, "over_the_lowest_form_eV": {"r²SCAN": 0.76}}, {"form": "E", "N": {"height_A": 0.0, "neighbours_A": {"Ni": [1.87, 1.99], "Ta": [2.01, 2.02, 2.1]}, "next_atom_beyond_those_A": 2.77, "Voronoi_volume_A3": 9.5, "Bader_charge_e": -1.6}, "over_the_lowest_form_eV": {"r²SCAN": 1.27}}, {"form": "F", "N": {"height_A": 0.17, "neighbours_A": {"Si": [1.72], "Ta": [1.94, 2.02, 2.26]}, "next_atom_beyond_those_A": 2.71, "Voronoi_volume_A3": 11.1, "Bader_charge_e": -1.92}, "atoms_between_sites": ["N", "Ni", "Si"], "host_atoms_well_off_their_sites": 2, "over_the_lowest_form_eV": {"r²SCAN": 1.4}}], "main_hops": [{"hop": 1, "between_forms": ["B", "F"], "atoms_that_move_A": [["N", 1.7], ["Si", 0.88], ["Ni", 0.85]], "N_at_the_top": {"height_A": 0.11, "neighbours_A": {"Si": [1.72], "Ta": [1.96, 2.05, 2.16]}, "next_atom_beyond_those_A": 2.72, "Voronoi_volume_A3": 11.0, "Bader_charge_e": -1.94}, "top_over_its_two_ends_eV": {"r²SCAN": [1.32, 0.16]}, "top_over_the_lowest_form_eV": {"r²SCAN": 1.56}}, {"hop": 2, "between_forms": ["F", "D"], "atoms_that_move_A": [["N", 1.24], ["Si", 1.15]], "N_at_the_top": {"height_A": 0.06, "neighbours_A": {"Si": [1.71], "Ta": [1.95, 2.02]}, "next_atom_beyond_those_A": 2.34, "Voronoi_volume_A3": 11.0, "Bader_charge_e": -1.87}, "top_over_its_two_ends_eV": {"r²SCAN": [0.26, 0.9]}, "top_over_the_lowest_form_eV": {"r²SCAN": 1.66}}, {"hop": 3, "between_forms": ["E", "D"], "atoms_that_move_A": [["N", 1.7]], "N_at_the_top": {"height_A": 0.06, "neighbours_A": {"Ni": [1.85], "Ta": [1.95, 1.96]}, "next_atom_beyond_those_A": 2.61, "Voronoi_volume_A3": 10.5, "Bader_charge_e": -1.46}, "top_over_its_two_ends_eV": {"r²SCAN": [0.6, 1.12]}, "top_over_the_lowest_form_eV": {"r²SCAN": 1.88}}, {"hop": 4, "between_forms": ["B", "C"], "atoms_that_move_A": [["N", 3.17]], "N_at_the_top": {"height_A": -0.33, "neighbours_A": {"Si": [1.83], "Ni": [1.86, 2.14], "Ta": [2.04, 2.22]}, "next_atom_beyond_those_A": 2.52, "Voronoi_volume_A3": 9.1, "Bader_charge_e": -1.8}, "top_over_its_two_ends_eV": {"r²SCAN": [1.94, 1.94]}, "top_over_the_lowest_form_eV": {"r²SCAN": 2.19}}], "lowest_route_along_[100]": {"hops_in_a_repeat": 5, "repeat_A": {"[100]": 5.11, "[00-1]": 5.57}, "highest_hop": 4, "migration_barrier_eV": {"r²SCAN": 2.19, "PBEsol": 2.04, "RPBE": 2.08}}, "lowest_route_along_[00-1]": {"hops_in_a_repeat": 5, "repeat_A": {"[100]": 5.11, "[00-1]": 5.57}, "highest_hop": 4, "migration_barrier_eV": {"r²SCAN": 2.19, "PBEsol": 2.04, "RPBE": 2.08}}}], "result": {"in the perfect crystal": {"migration_barrier_eV": {"r²SCAN": 0.89, "PBEsol": 0.74, "RPBE": 0.73}}, "along [100]": {"migration_barrier_eV": {"r²SCAN": 2.19, "PBEsol": 2.04, "RPBE": 2.08}}, "along [00-1]": {"migration_barrier_eV": {"r²SCAN": 2.19, "PBEsol": 2.04, "RPBE": 2.08}}, "segregation_energy_eV_negative_if_bound": {"r²SCAN": -2.99, "PBEsol": -2.97, "RPBE": -2.94}, "easiest_top_over_the_lowest_state_in_the_perfect_crystal_eV": {"r²SCAN": -0.8, "PBEsol": -0.93, "RPBE": -0.86}, "easiest_direction_less_the_perfect_crystal_eV": {"r²SCAN": 1.3, "PBEsol": 1.3, "RPBE": 1.34}, "agreement": "The methods agree on the sign. In r²SCAN, PBEsol and RPBE the migration barrier is higher along the interface. They span 0.04 eV, or 3% of the largest.", "with_the_segregation_energy_counted": {"about": "That difference plus the segregation energy is the change in the activation energy of the flux that this defect carries, while it's dilute and in equilibrium with the perfect crystal. A strongly bound one soon fills its sites, and then gains less. Another defect may carry more.", "easiest_direction_less_the_perfect_crystal_eV": {"r²SCAN": -1.69, "PBEsol": -1.67, "RPBE": -1.59}, "agreement": "The methods agree on the sign. In r²SCAN, PBEsol and RPBE that flux has a lower activation energy along the interface. They span 0.10 eV, or 6% of the largest."}, "log10_rates": {"about": "The common logarithm of (kT/h) exp(−E/kT), per second, with that migration barrier as E. The prefactor is assumed, and entropies and correlation are left out, so it may be off by a few powers of ten. It's for a defect that is already there.", "at_100_C": {"easiest direction": {"r²SCAN": -16.7, "PBEsol": -14.7, "RPBE": -15.2, "spread": 2.0}, "perfect crystal": {"r²SCAN": 0.9, "PBEsol": 2.9, "RPBE": 3.0, "spread": 2.1}}, "at_400_C": {"easiest direction": {"r²SCAN": -3.2, "PBEsol": -2.1, "RPBE": -2.4, "spread": 1.1}, "perfect crystal": {"r²SCAN": 6.5, "PBEsol": 7.6, "RPBE": 7.7, "spread": 1.2}}}}, "structures": {"of": "N as an interstitial, at the interface, relaxed in r²SCAN", "cell_A": [[5.1101, 5.5699, 0.0], [-15.3303, 11.1397, 0.0], [-0.7997, 1.3897, 23.2833]], "interface_at_z_A": 11.64, "symbols": "Ni Ni Si Si Ni Ni Si Si Ni Ni Si Si Ni Ni Si Si Ni Ni Si Si N N N N N N N N N N N N N N N N N N N Ta Ta Ta Ta Ta Ta Ta Ta Ta Ta Ta Ta Ta Ta Ta Ta Ta Ta Ta Ni Ni Si Si Ni Ni Si Si Ni Ni Si Si Ni Ni Si Si Ni Ni Si Si Ni Ni Si Si Ni Ni Si Si Ni Ni Si Si Ni Ni Si Si Ni Ni Si Si Ni Ni Si Si Ni Ni Si Si Ni Ni Si Si Ni Ni Si Si Ni Ni Si Si Ni Ni Si Si Ni Ni Si Si Ni Ni Si Si Ni Ni Si Si Ni Ni Si Si Ni Ni Si Si Ni Ni Si Si Ni Ni Si Si Ni Ni Si Si Ni Ni Si Si Ni Ni Si Si Ni Ni Si Si Ni Ni Si Si Ni Ni Si Si Ni Ni Si Si Ta Ta Ta Ta Ta Ta Ta Ta Ta Ta Ta Ta Ta Ta Ta Ta Ta Ta Ta N N N N N N N N N N N N N N N N N N N Ta Ta Ta Ta Ta Ta Ta Ta Ta Ta Ta Ta Ta Ta Ta Ta Ta Ta Ta N N N N N N N N N N N N N N N N N N N Ta Ta Ta Ta Ta Ta Ta Ta Ta Ta Ta Ta Ta Ta Ta Ta Ta Ta Ta Si Ni Si Ni N", "lowest_form_A": [[-10.76, 12.07, 0.3], [-8.19, 11.13, 0.3], [-11.71, 9.91, 0.24], [-9.8, 7.37, 0.29], [-5.95, 6.6, 0.43], [-3.44, 6.08, 0.47], [-1.8, 9.19, 0.35], [0.85, 8.46, 0.47], [-5.71, 10.78, 0.13], [-3.2, 11.14, 0.43], [-7.12, 8.72, 0.26], [-4.22, 8.34, 0.37], [-1.06, 0.91, 0.33], [-13.41, 11.47, 0.21], [3.2, 4.31, 0.19], [-9.02, 13.52, 0.21], [-0.88, 6.77, 0.41], [1.54, 6.15, 0.25], [-1.73, 4.55, 0.31], [0.64, 2.35, 0.28], [-5.7, 7.11, 19.98], [-7.59, 9.48, 19.95], [-9.49, 11.82, 19.91], [-14.31, 13.85, 19.92], [-0.84, 5.05, 19.95], [-2.75, 7.38, 20.0], [-4.63, 9.77, 19.97], [-6.5, 12.12, 19.93], [-8.41, 14.46, 19.9], [-11.36, 14.15, 19.9], [2.14, 5.36, 19.9], [0.24, 7.67, 19.92], [-1.7, 10.04, 20.0], [-3.56, 12.41, 19.98], [-10.55, 9.18, 19.96], [-12.42, 11.51, 19.92], [-10.29, 16.8, 19.92], [-1.9, 2.44, 19.92], [-3.8, 4.75, 19.96], [-7.13, 6.18, 21.47], [-8.93, 8.51, 21.47], [-10.82, 10.84, 21.45], [-0.34, 1.74, 21.38], [-2.15, 4.12, 21.47], [-4.14, 6.35, 21.45], [-5.99, 8.78, 21.41], [-7.9, 11.2, 21.33], [-9.77, 13.47, 21.33], [-12.71, 13.13, 21.35], [0.82, 4.39, 21.36], [-1.12, 6.74, 21.42], [-3.07, 9.08, 21.47], [-4.95, 11.44, 21.41], [-6.84, 13.78, 21.36], [-8.74, 16.13, 21.38], [-11.6, 15.77, 21.41], [1.86, 7.04, 21.32], [-0.09, 9.3, 21.38], [-8.22, 14.82, 1.86], [-10.76, 8.61, 1.97], [-12.51, 12.71, 1.82], [-9.84, 10.74, 1.91], [-3.19, 9.3, 2.26], [-0.66, 8.7, 2.22], [-7.46, 6.95, 2.12], [-4.99, 5.38, 2.1], [-8.22, 9.2, 2.2], [-5.75, 8.6, 2.13], [-7.13, 12.45, 1.81], [-4.85, 10.78, 2.18], [1.77, 3.71, 1.89], [-10.8, 14.22, 1.74], [2.62, 7.21, 1.95], [-9.96, 16.36, 1.74], [-3.26, 3.89, 2.15], [-0.78, 3.14, 1.94], [-2.36, 7.15, 2.15], [0.14, 5.34, 1.92], [-10.9, 12.09, 3.48], [-8.34, 11.4, 3.62], [-11.78, 9.89, 3.57], [-9.28, 7.97, 3.73], [-5.88, 6.53, 3.88], [-3.33, 5.88, 3.8], [-1.6, 9.92, 3.87], [0.94, 8.07, 3.77], [-5.84, 12.05, 3.76], [-3.31, 11.38, 3.86], [-6.69, 9.84, 3.8], [-4.22, 8.05, 3.86], [-0.77, 0.93, 3.45], [-13.5, 11.38, 3.49], [3.48, 4.31, 3.44], [-9.21, 13.58, 3.49], [-0.75, 6.56, 3.74], [1.78, 5.86, 3.6], [-1.61, 4.41, 3.7], [0.92, 2.42, 3.53], [-8.31, 14.86, 5.2], [-10.89, 8.61, 5.32], [-12.53, 12.66, 5.14], [-10.01, 10.8, 5.21], [-3.22, 9.29, 5.53], [-0.64, 8.64, 5.49], [-7.48, 7.1, 5.52], [-4.9, 5.25, 5.5], [-8.34, 9.27, 5.37], [-5.79, 8.61, 5.56], [-7.46, 12.67, 5.3], [-4.93, 10.78, 5.48], [1.92, 3.71, 5.18], [-10.86, 14.18, 5.12], [2.8, 7.12, 5.23], [-10.0, 16.37, 5.12], [-3.19, 3.76, 5.4], [-0.63, 3.07, 5.23], [-2.33, 7.14, 5.45], [0.26, 5.26, 5.32], [-10.98, 12.07, 6.86], [-8.48, 11.4, 6.94], [-11.81, 9.88, 6.95], [-9.38, 8.0, 7.04], [-5.86, 6.5, 7.19], [-3.26, 5.83, 7.09], [-1.62, 9.86, 7.22], [1.04, 8.03, 7.09], [-5.95, 12.08, 7.09], [-3.33, 11.36, 7.15], [-6.84, 9.87, 7.16], [-4.17, 8.02, 7.24], [-0.71, 0.95, 6.8], [-13.5, 11.41, 6.82], [-11.81, 15.4, 6.83], [-9.31, 13.6, 6.84], [-0.65, 6.53, 7.05], [1.9, 5.83, 6.91], [-1.53, 4.39, 6.94], [0.96, 2.47, 6.88], [-8.33, 14.89, 8.48], [-11.02, 8.61, 8.78], [-12.53, 12.61, 8.54], [-10.04, 10.88, 8.61], [-3.22, 9.28, 8.9], [-0.52, 8.57, 8.79], [-7.53, 7.08, 8.83], [-4.84, 5.21, 8.8], [-8.47, 9.18, 8.69], [-5.85, 8.62, 8.81], [-7.66, 12.7, 8.62], [-4.96, 10.87, 8.75], [1.99, 3.68, 8.52], [-10.83, 14.14, 8.52], [2.97, 7.01, 8.57], [-10.06, 16.34, 8.36], [-3.06, 3.74, 8.68], [-0.58, 3.2, 8.55], [-2.22, 7.01, 8.73], [0.47, 5.32, 8.73], [-11.16, 12.12, 10.38], [-6.5, 11.96, 10.51], [-12.04, 9.89, 10.51], [-9.77, 7.65, 10.5], [-5.87, 6.53, 10.44], [-3.28, 5.65, 10.42], [-1.46, 9.98, 10.62], [1.1, 8.73, 10.65], [-5.06, 9.98, 10.76], [-3.21, 11.49, 10.58], [-7.32, 9.69, 10.61], [-4.24, 7.96, 10.6], [-1.82, 2.41, 10.59], [-13.69, 11.33, 10.03], [-11.96, 14.57, 10.45], [-8.84, 12.16, 10.64], [0.1, 6.6, 10.55], [2.29, 5.57, 10.41], [-1.25, 4.68, 10.43], [0.81, 2.32, 9.99], [-7.02, 6.12, 12.79], [-8.81, 8.51, 12.77], [-10.79, 10.9, 12.77], [-0.35, 1.78, 12.79], [-2.29, 4.08, 12.74], [-4.09, 6.43, 12.78], [-5.96, 8.75, 12.77], [-7.82, 11.16, 12.78], [-9.73, 13.48, 12.72], [-12.71, 13.2, 12.68], [0.74, 4.44, 12.73], [-1.18, 6.65, 12.78], [-3.06, 9.16, 12.76], [-4.9, 11.48, 12.77], [-6.69, 13.8, 12.67], [-13.78, 10.52, 12.67], [-11.64, 15.84, 12.74], [1.8, 7.02, 12.7], [-0.12, 9.35, 12.79], [-5.68, 7.11, 14.25], [-7.53, 9.48, 14.24], [-9.43, 11.82, 14.21], [1.02, 2.74, 14.21], [-0.88, 5.05, 14.22], [-2.76, 7.42, 14.22], [-4.64, 9.78, 14.22], [-6.47, 12.13, 14.2], [-8.35, 14.47, 14.16], [-11.36, 14.16, 14.16], [2.1, 5.37, 14.18], [0.19, 7.68, 14.2], [-1.69, 10.06, 14.25], [-8.63, 6.83, 14.24], [-10.5, 9.19, 14.18], [-12.42, 11.52, 14.16], [-10.27, 16.8, 14.19], [-1.94, 2.42, 14.2], [-3.85, 4.77, 14.24], [-7.05, 6.15, 15.67], [-8.92, 8.5, 15.65], [-10.81, 10.84, 15.62], [-0.33, 1.75, 15.63], [-2.22, 4.08, 15.64], [-4.1, 6.43, 15.66], [-5.97, 8.79, 15.66], [-7.84, 11.14, 15.64], [-9.73, 13.48, 15.6], [-12.7, 13.18, 15.6], [0.74, 4.39, 15.62], [-1.15, 6.72, 15.64], [-3.02, 9.07, 15.66], [-4.89, 11.43, 15.65], [-6.76, 13.78, 15.6], [-8.66, 16.12, 15.59], [-11.62, 15.82, 15.61], [1.82, 7.02, 15.62], [-0.07, 9.36, 15.65], [-5.7, 7.12, 17.11], [-7.58, 9.47, 17.09], [-9.46, 11.82, 17.06], [-14.3, 13.86, 17.05], [-0.87, 5.06, 17.08], [-2.75, 7.41, 17.11], [-4.62, 9.76, 17.1], [-6.5, 12.12, 17.07], [-8.38, 14.46, 17.04], [-11.35, 14.16, 17.04], [2.1, 5.36, 17.05], [0.21, 7.7, 17.08], [-1.67, 10.05, 17.11], [-3.54, 12.41, 17.1], [-10.54, 9.18, 17.07], [-12.42, 11.52, 17.05], [-10.27, 16.79, 17.05], [-1.94, 2.43, 17.07], [-3.82, 4.77, 17.1], [-7.05, 6.14, 18.56], [-8.93, 8.5, 18.54], [-10.82, 10.84, 18.51], [-0.32, 1.75, 18.5], [-2.21, 4.09, 18.53], [-4.09, 6.43, 18.56], [-5.98, 8.78, 18.54], [-7.86, 11.13, 18.5], [-9.74, 13.48, 18.48], [-12.7, 13.18, 18.49], [0.76, 4.38, 18.5], [-1.14, 6.72, 18.53], [-3.02, 9.07, 18.56], [-4.9, 11.43, 18.54], [-6.78, 13.78, 18.5], [-8.66, 16.11, 18.49], [-11.62, 15.82, 18.49], [1.83, 7.02, 18.49], [-0.06, 9.36, 18.53], [4.5, 5.93, 10.58], [-9.72, 9.94, 10.7], [-9.49, 14.68, 10.44], [-2.03, 7.84, 10.77], [1.01, 2.81, 11.6]], "top_of_the_easiest_route_A": [[-10.76, 12.07, 0.3], [-8.19, 11.13, 0.3], [-11.71, 9.91, 0.24], [-9.8, 7.37, 0.29], [-5.95, 6.6, 0.43], [-3.44, 6.08, 0.47], [-1.8, 9.19, 0.35], [0.85, 8.46, 0.47], [-5.71, 10.78, 0.13], [-3.2, 11.14, 0.43], [-7.12, 8.72, 0.26], [-4.22, 8.34, 0.37], [-1.06, 0.91, 0.33], [-13.41, 11.47, 0.21], [3.2, 4.31, 0.19], [-9.02, 13.52, 0.21], [-0.88, 6.77, 0.41], [1.54, 6.15, 0.25], [-1.73, 4.55, 0.31], [0.64, 2.35, 0.28], [-5.7, 7.11, 19.98], [-7.59, 9.48, 19.95], [-9.49, 11.82, 19.91], [-14.31, 13.85, 19.92], [-0.84, 5.05, 19.95], [-2.75, 7.38, 20.0], [-4.63, 9.77, 19.97], [-6.5, 12.12, 19.93], [-8.41, 14.46, 19.9], [-11.36, 14.15, 19.9], [2.14, 5.36, 19.9], [0.24, 7.67, 19.92], [-1.7, 10.04, 20.0], [-3.56, 12.41, 19.98], [-10.55, 9.18, 19.96], [-12.42, 11.51, 19.92], [-10.29, 16.8, 19.92], [-1.9, 2.44, 19.92], [-3.8, 4.75, 19.96], [-7.13, 6.18, 21.47], [-8.93, 8.51, 21.47], [-10.82, 10.84, 21.45], [-0.34, 1.74, 21.38], [-2.15, 4.12, 21.47], [-4.14, 6.35, 21.45], [-5.99, 8.78, 21.41], [-7.9, 11.2, 21.33], [-9.77, 13.47, 21.33], [-12.71, 13.13, 21.35], [0.82, 4.39, 21.36], [-1.12, 6.74, 21.42], [-3.07, 9.08, 21.47], [-4.95, 11.44, 21.41], [-6.84, 13.78, 21.36], [-8.74, 16.13, 21.38], [-11.6, 15.77, 21.41], [1.86, 7.04, 21.32], [-0.09, 9.3, 21.38], [-8.23, 14.83, 1.86], [-10.78, 8.62, 1.97], [-12.51, 12.72, 1.83], [-9.86, 10.76, 1.92], [-3.21, 9.3, 2.25], [-0.67, 8.7, 2.22], [-7.48, 6.96, 2.12], [-4.99, 5.38, 2.1], [-8.25, 9.21, 2.18], [-5.77, 8.61, 2.12], [-7.16, 12.47, 1.81], [-4.87, 10.79, 2.18], [1.77, 3.72, 1.89], [-10.81, 14.22, 1.75], [2.61, 7.22, 1.95], [-9.96, 16.38, 1.75], [-3.26, 3.9, 2.14], [-0.78, 3.15, 1.95], [-2.37, 7.16, 2.15], [0.13, 5.34, 1.93], [-10.92, 12.11, 3.49], [-8.38, 11.42, 3.63], [-11.8, 9.91, 3.57], [-9.32, 7.99, 3.72], [-5.9, 6.54, 3.87], [-3.34, 5.88, 3.8], [-1.63, 9.94, 3.85], [0.94, 8.07, 3.78], [-5.88, 12.08, 3.75], [-3.34, 11.39, 3.84], [-6.73, 9.87, 3.79], [-4.24, 8.05, 3.84], [-0.77, 0.94, 3.45], [-13.51, 11.41, 3.51], [3.47, 4.32, 3.45], [-9.24, 13.61, 3.5], [-0.76, 6.57, 3.75], [1.78, 5.86, 3.61], [-1.62, 4.41, 3.7], [0.92, 2.45, 3.55], [-8.34, 14.89, 5.22], [-10.93, 8.65, 5.32], [-12.55, 12.69, 5.16], [-10.04, 10.84, 5.23], [-3.28, 9.31, 5.49], [-0.68, 8.64, 5.47], [-7.54, 7.13, 5.48], [-4.93, 5.24, 5.48], [-8.38, 9.3, 5.37], [-5.84, 8.64, 5.53], [-7.5, 12.71, 5.31], [-4.98, 10.8, 5.46], [1.92, 3.73, 5.21], [-10.88, 14.22, 5.16], [2.81, 7.13, 5.23], [-10.02, 16.41, 5.14], [-3.2, 3.76, 5.41], [-0.63, 3.08, 5.24], [-2.37, 7.15, 5.43], [0.25, 5.26, 5.33], [-11.01, 12.12, 6.9], [-8.52, 11.44, 6.94], [-11.85, 9.92, 6.96], [-9.42, 8.02, 7.04], [-5.95, 6.52, 7.12], [-3.3, 5.83, 7.06], [-1.71, 9.86, 7.17], [1.01, 8.02, 7.06], [-5.99, 12.1, 7.08], [-3.39, 11.38, 7.12], [-6.88, 9.9, 7.15], [-4.26, 8.05, 7.18], [-0.72, 0.98, 6.83], [-13.52, 11.45, 6.84], [-11.82, 15.44, 6.89], [-9.34, 13.66, 6.89], [-0.68, 6.54, 7.01], [1.89, 5.86, 6.92], [-1.52, 4.38, 6.98], [0.93, 2.53, 6.94], [-8.36, 14.95, 8.54], [-11.06, 8.65, 8.78], [-12.58, 12.67, 8.56], [-10.07, 10.9, 8.61], [-3.3, 9.3, 8.87], [-0.57, 8.54, 8.75], [-7.59, 7.09, 8.81], [-4.99, 5.16, 8.66], [-8.5, 9.2, 8.68], [-5.91, 8.64, 8.8], [-7.68, 12.74, 8.63], [-5.02, 10.9, 8.74], [1.96, 3.74, 8.58], [-10.86, 14.22, 8.6], [2.96, 7.09, 8.6], [-10.04, 16.45, 8.45], [-3.1, 3.74, 8.6], [-0.53, 3.28, 8.68], [-2.35, 7.14, 8.57], [0.46, 5.47, 8.73], [-11.12, 12.15, 10.36], [-6.51, 11.98, 10.51], [-12.07, 9.95, 10.52], [-9.79, 7.66, 10.5], [-5.95, 6.51, 10.38], [-3.5, 5.77, 10.12], [-1.51, 9.95, 10.6], [1.15, 8.79, 10.61], [-5.1, 9.99, 10.75], [-3.24, 11.49, 10.56], [-7.35, 9.69, 10.61], [-4.32, 7.97, 10.57], [-1.79, 2.47, 10.64], [-13.67, 11.48, 10.17], [-12.09, 14.58, 10.51], [-8.84, 12.17, 10.65], [0.2, 6.77, 10.63], [2.29, 5.62, 10.43], [-0.83, 4.58, 10.63], [0.88, 2.57, 10.47], [-7.0, 6.09, 12.77], [-8.81, 8.5, 12.77], [-10.79, 10.9, 12.77], [-0.32, 1.75, 12.79], [-2.27, 4.08, 12.77], [-4.06, 6.41, 12.72], [-5.96, 8.74, 12.77], [-7.82, 11.16, 12.78], [-9.73, 13.47, 12.73], [-12.7, 13.16, 12.64], [0.78, 4.38, 12.68], [-1.14, 6.68, 12.86], [-3.05, 9.13, 12.75], [-4.89, 11.47, 12.77], [-6.7, 13.8, 12.66], [-13.77, 10.51, 12.7], [-11.62, 15.83, 12.74], [1.83, 7.0, 12.72], [-0.1, 9.3, 12.78], [-5.66, 7.09, 14.22], [-7.52, 9.46, 14.23], [-9.42, 11.81, 14.22], [1.05, 2.72, 14.19], [-0.85, 5.04, 14.23], [-2.75, 7.41, 14.22], [-4.63, 9.76, 14.21], [-6.46, 12.12, 14.2], [-8.35, 14.45, 14.17], [-11.35, 14.15, 14.16], [2.12, 5.36, 14.18], [0.24, 7.68, 14.25], [-1.67, 10.04, 14.24], [-8.62, 6.82, 14.23], [-10.49, 9.18, 14.18], [-12.41, 11.5, 14.17], [-10.25, 16.79, 14.19], [-1.92, 2.42, 14.2], [-3.83, 4.76, 14.23], [-7.04, 6.14, 15.66], [-8.91, 8.49, 15.64], [-10.8, 10.83, 15.62], [-0.31, 1.74, 15.62], [-2.2, 4.08, 15.64], [-4.08, 6.42, 15.65], [-5.96, 8.78, 15.65], [-7.83, 11.13, 15.64], [-9.72, 13.47, 15.61], [-12.68, 13.17, 15.59], [0.77, 4.37, 15.61], [-1.13, 6.72, 15.67], [-3.01, 9.07, 15.66], [-4.88, 11.42, 15.64], [-6.76, 13.77, 15.6], [-8.65, 16.11, 15.6], [-11.61, 15.81, 15.61], [1.84, 7.01, 15.62], [-0.06, 9.36, 15.66], [-5.69, 7.11, 17.1], [-7.57, 9.46, 17.08], [-9.46, 11.81, 17.06], [-14.29, 13.86, 17.05], [-0.85, 5.05, 17.08], [-2.75, 7.4, 17.1], [-4.61, 9.76, 17.1], [-6.49, 12.11, 17.07], [-8.38, 14.45, 17.05], [-11.34, 14.15, 17.04], [2.11, 5.35, 17.05], [0.22, 7.7, 17.09], [-1.66, 10.04, 17.11], [-3.54, 12.4, 17.1], [-10.53, 9.18, 17.07], [-12.41, 11.51, 17.05], [-10.26, 16.79, 17.05], [-1.92, 2.43, 17.07], [-3.82, 4.77, 17.1], [-7.05, 6.14, 18.56], [-8.93, 8.49, 18.54], [-10.82, 10.83, 18.52], [-0.32, 1.74, 18.5], [-2.2, 4.08, 18.54], [-4.09, 6.42, 18.55], [-5.97, 8.78, 18.54], [-7.85, 11.13, 18.5], [-9.74, 13.47, 18.48], [-12.7, 13.17, 18.48], [0.76, 4.38, 18.5], [-1.13, 6.72, 18.54], [-3.02, 9.06, 18.56], [-4.89, 11.42, 18.53], [-6.78, 13.77, 18.5], [-8.66, 16.11, 18.5], [-11.62, 15.81, 18.49], [1.84, 7.02, 18.5], [-0.05, 9.36, 18.53], [4.48, 6.03, 10.59], [-9.74, 9.94, 10.7], [-9.51, 14.73, 10.5], [-2.09, 7.8, 10.71], [-2.08, 5.74, 11.31]]}, "run_times": ["search for forms and paths on the learned potential PET-MAD (278 atoms): 13,526 s on 16 vCPUs (AMD EPYC).", "r²SCAN relaxations of forms, paths and saddles in the DFT code, 25 runs (278 atoms): 49 to 298 s each on one H100.", "force constants on the learned potential PET-MAD, from which DFT's optimiser starts, 20 runs (278 atoms): 81 to 545 s each on 8 vCPUs (AMD EPYC, AMD EPYC 9755, Intel Xeon).", "search for forms and paths on the learned potential PET-MAD, 18 runs (97 to 278 atoms): 2 to 7,698 s each on 8 vCPUs (AMD EPYC, AMD EPYC 9755, Intel Xeon).", "r²SCAN single point, with a search for lower electronic states, in the DFT code, 10 runs (278 atoms): 89 to 104 s each on one H100.", "PBEsol stresses of the perfect crystal, for its lattice, in the DFT code (8 atoms): 54 s on 16 vCPUs (AMD EPYC).", "PBEsol single point, with a search for lower electronic states, in the DFT code, 2 runs (278 atoms): 42 to 43 s each on one H100.", "RPBE stresses of the perfect crystal, for its lattice, in the DFT code (8 atoms): 49 s on 16 vCPUs (AMD EPYC).", "RPBE single point, with a search for lower electronic states, in the DFT code, 2 runs (278 atoms): 47 to 54 s each on one H100.", "r²SCAN single point, with a search for lower electronic states, in the DFT code (277 atoms): 94 s on one H200.", "PBEsol single point, with a search for lower electronic states, in the DFT code (277 atoms): 47 s on one H200.", "RPBE single point, with a search for lower electronic states, in the DFT code (277 atoms): 54 s on one H200.", "r²SCAN relaxations of forms, paths and saddles in the DFT code, 6 runs (97 atoms): 341 to 1,306 s each on 8 vCPUs (AMD EPYC, Intel Xeon).", "r²SCAN single point, with a search for lower electronic states, in the DFT code, 8 runs (96 to 97 atoms): 354 to 2,541 s each on 8 vCPUs (AMD EPYC, Intel Xeon).", "PBEsol single point, with a search for lower electronic states, in the DFT code, 4 runs (96 to 97 atoms): 261 to 326 s each on 8 vCPUs (AMD EPYC).", "RPBE single point, with a search for lower electronic states, in the DFT code, 4 runs (96 to 97 atoms): 272 to 700 s each on 8 vCPUs (AMD EPYC, Intel Xeon)."]}